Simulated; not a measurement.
{"formula": "As2Se2S", "space_group": "R3m", "property": "electronic permittivity and Born charges", "method": {"name": "HSE06 perturbation theory, with the ions held, on the structure from r²SCAN+rVV10", "program": "dft", "known_error": "In our tests of HSE06 on 19 crystals without moments, the electronic permittivity was typically 2% from the measured one, and at worst 35% too low."}, "notes": ["The indices and the reflectance, at normal incidence, hold well below the gap and above the vibrations, and the polarisability is by Clausius and Mossotti's relation. A single permittivity is a mean over directions, and the single index and the reflectance follow from the mean electronic permittivity. The principal indices are listed lowest first, and the birefringence is their spread.", "Tensors have x along a and y in the plane of a and b, and a Born tensor is that of the atom at its site's listed position, with a row for each direction of the field. An element's sites are numbered in the structure's order."], "caution": "Some of these results are doubtful; see the notes after them.", "structure": {"cell": {"a": 3.719, "c": 27.732}, "sites": [["As", "3a", 0, 0, 0], ["As", "3a", 0, 0, 0.2053], ["Se", "3a", 0, 0, 0.3865], ["Se", "3a", 0, 0, 0.602], ["S", "3a", 0, 0, 0.8248]], "relaxed_in": "r²SCAN+rVV10", "starting_structure": "a calculated one from the Open Quantum Materials Database"}, "values": {"electronic_permittivity": 22.2, "refractive_index": 4.71, "principal_refractive_indices": [3.407, 5.246, 5.246], "birefringence": 1.839, "reflectance_below_the_gap": 0.422, "electronic_polarisability_Å3_per_formula_unit": 23.2, "electronic_permittivity_tensor": [[27.5, 0, 0], [0, 27.5, 0], [0, 0, 11.6]], "born_charges_e": [{"site": "As1", "mean": 5.94, "tensor": [[7.85, 0, 0], [0, 7.85, 0], [0, 0, 2.12]]}, {"site": "As2", "mean": 6.91, "tensor": [[9.29, 0, 0], [0, 9.29, 0], [0, 0, 2.17]]}, {"site": "Se1", "mean": -3.37, "tensor": [[-4.89, 0, 0], [0, -4.89, 0], [0, 0, -0.35]]}, {"site": "Se2", "mean": -4.74, "tensor": [[-5.71, 0, 0], [0, -5.71, 0], [0, 0, -2.82]]}, {"site": "S", "mean": -4.74, "tensor": [[-6.55, 0, 0], [0, -6.55, 0], [0, 0, -1.11]]}]}, "measured": ["Measured on As40S20Se40 (amorphous): refractive index 2.7 (at 1550 nm)."], "ground_state": {"method": "r²SCAN+rVV10", "program": "dft", "energy_above_hull_meV_per_atom": 79, "magnetic_order": "none"}, "notes_on_the_results": {"notes": ["Where the gap without exact exchange is narrow or closed, as it is here, HSE06's electronic permittivity can be far off.", "The structure's stability wasn't tested in HSE06. In r²SCAN+rVV10 a vibration at Γ is imaginary, at 63i cm⁻¹.", "The remaining notes are on the crystal's structure and ground state.", "Another structure of this formula, one from our own calculations in space group P1, lies 77 meV per atom below the crystal.", "At its size, the gap in r²SCAN+rVV10 is typically 20 to 40% too narrow, by our tests, and can be under half the real one."]}, "run_times": {"this_property": ["HSE06 single point (5 atoms, 100 k-points): 12 s on 16 vCPUs (AMD EPYC).", "HSE06 DFPT permittivity and Born charges with their ground state (5 atoms, 100 k-points, further k-points of its own for the field's response): 68 s on 16 vCPUs (AMD EPYC).", "Together these used 21 vCPU-minutes."]}}